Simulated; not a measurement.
{"formula": "Mg3Ag2Zn4", "space_group": "C2/m", "property": "electric field gradients and quadrupole couplings", "method": {"name": "r²SCAN", "program": "dft", "known_error": "In our tests on 74 crystals, 83 quadrupole couplings of various elements lay typically 10% from the measured ones, and within 25% four times in five, though small ones can be far off."}, "notes": ["The gradients are for atoms at rest. Vzz is the tensor's principal value of largest size. A coupling is the size of eQVzz/h, for the isotope's tabulated quadrupole moment Q (Stone, IAEA, INDC(NDS)-0833, 2021). A site's number counts its element's sites in the structure's order."], "caution": "Some of these results are doubtful; see the notes after them.", "structure": {"cell": {"a": 13.066, "b": 4.503, "c": 5.362, "beta": 101.69}, "sites": [["Mg", "2a", 0, 0, 0], ["Mg", "4i", 0.1628, 0, 0.5522], ["Ag", "4i", 0.3779, 0, 0.7898], ["Zn", "4i", 0.2309, 0, 0.0998], ["Zn", "4i", 0.4317, 0, 0.3003]], "relaxed_in": "r²SCAN", "starting_structure": "a calculated one from the Alexandria database"}, "values": {"sites": {"Mg1": {"Vzz_1e21_V_per_m2": 1.02, "asymmetry": 0.7, "isotope": "25Mg", "quadrupole_coupling_size_MHz": 4.91, "highest_NQR_line_MHz": 1.37}, "Mg2": {"Vzz_1e21_V_per_m2": 0.91, "asymmetry": 0.33, "isotope": "25Mg", "quadrupole_coupling_size_MHz": 4.39, "highest_NQR_line_MHz": 1.29}, "Ag": {"Vzz_1e21_V_per_m2": -4.07, "asymmetry": 0.73}, "Zn1": {"Vzz_1e21_V_per_m2": 3.51, "asymmetry": 0.17, "Vzz_axis": "at 77° to its shortest bond (to Zn)", "isotope": "67Zn", "quadrupole_coupling_size_MHz": 10.3, "highest_NQR_line_MHz": 3.09}, "Zn2": {"Vzz_1e21_V_per_m2": 3.88, "asymmetry": 0.46, "Vzz_axis": "along b", "isotope": "67Zn", "quadrupole_coupling_size_MHz": 11.4, "highest_NQR_line_MHz": 3.3}}}, "ground_state": {"method": "r²SCAN", "program": "dft", "energy_above_hull_meV_per_atom": 89, "magnetic_order": "none"}, "notes_on_the_results": {"notes": ["At Mg1, Mg2 and Ag, a coarser mesh of k-points may change the gradient by up to a quarter, or by 0.04 × 10²¹ V/m² where it is small."]}, "run_times": {"this_property": ["r²SCAN single point with electric field gradients, 2 runs (9 atoms): 22 s (1,200 k-points) and 40 s (2,700 k-points) on 16 vCPUs (AMD EPYC)."]}}